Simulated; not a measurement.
{"formula": "Ba2MoN3", "space_group": "Cmce", "property": "optical response and colour of a metal", "method": {"name": "r²SCAN", "program": "dft", "known_error": "In our tests on 21 metals, its reflectance near 633 nm missed the measured one by 4 percentage points in the median, but by 19 to 28 in copper, TiN and AuAl₂, and in an earlier test by 38 in VN."}, "notes": ["The spectrum is that of independent particles, without local fields or spin–orbit coupling. The free electrons' damping isn't calculated, but taken as 0.1 eV. The transitions between bands are smeared by 0.1 eV, and their lifetimes, which would smooth peaks and dips, are left out.", "A reflectance is a flat surface's at normal incidence, and the colour is that of its mirror reflection in daylight. They and ε are means over polarisations. The film is free-standing and has that mean ε, and the sunlight is AM1.5G. The sphere is far smaller than the wavelength, and a value for a range is a mean over photon energy. The dip is the lowest clear local minimum from 390 to 750 nm, and its place is only rough.", "The lowest plasmon is taken as the first energy at which ε₁ rises through zero with an ε₂ under 2, or under 5 if that zero is sharp. The strongest peak of energy loss can lie far higher. Over 8 eV ε₁ often grazes zero, so the plasmon can be many eV wide, and another zero could have counted. Its energy hasn't been tested against measurement."], "values": {"unscreened_plasma_energy_of_free_electrons_eV": 2.1, "least_unscreened_plasma_energy_over_polarisations_eV": 1.1, "polarisation_of_plasmon_and_onset": "along a", "lowest_plasmon_eV": 10.15, "interband_onset_eV": null, "reflectance_percent": {"450 nm": 23, "550 nm": 18, "633 nm": 23, "650 nm": 25}, "permittivity_at_633_nm": {"ε1": 3.9, "ε2": 1.7}, "dip_in_reflectance": {"wavelength_nm": 530, "reflectance_percent": 17}, "interband_ε2": {"0.5 eV": 18, "0.75 eV": 10, "1 eV": 6.6, "1.25 eV": 7.4, "1.5 eV": 3.3, "2 eV": 1.6, "3 eV": 4.7, "5 eV": 5.3}, "colour_CIELAB": {"L*": 51, "a*": 9, "b*": -6, "C*": 11}, "sunlight_absorbed_by_an_opaque_piece_percent": 70, "daylight_through_a_10_nm_film_percent": 80, "width_of_hyperbolic_range_eV": 0.28, "absorption_of_a_small_sphere_in_water_um2_per_um3": {"400 to 700 nm": 9.8, "700 to 1350 nm": 12}, "mean_interband_ε2_from_800_to_2500_nm": 8.3}, "structure": {"cell": {"a": 6.05, "b": 11.759, "c": 13.282}, "sites": [["Ba", "8f", 0, 0.0644, 0.1349], ["Ba", "8f", 0, 0.1399, 0.5853], ["Mo", "8f", 0, 0.2409, 0.3379], ["N", "8e", 0.25, 0.2682, 0.25], ["N", "8f", 0, 0.0904, 0.3759], ["N", "8f", 0, 0.1577, 0.946]], "relaxed_in": "r²SCAN", "starting_structure": "a calculated one from the Materials Project"}, "ground_state": {"method": "r²SCAN", "program": "dft", "energy_above_hull_meV_per_atom": 32, "magnetic_order": "none"}, "notes_on_the_results": {"notes": ["The free electrons' plasma energy is 2.10 eV (3.3 along a, 1.1 along b and 1.1 along c). The plasmon is given for light polarised along a, where the crystal conducts best. That polarisation's ε₁ first rises through zero at 2.08 eV, but with an ε₂ of 2.1 that is too damped to count as a plasmon. With such a loss a zero counts only if its width is under a fifth of its energy, and this one's width is 0.85 eV. The lowest zero that is sharp, or has little loss, is the plasmon at 10.15 eV.", "Up to 8 eV, the mean ε₂ of the transitions between bands has a local peak of 6.9 at 3.6 eV. For light polarised along a, the ε₂ of the transitions between bands is already over 1 at 0.3 eV, the lowest energy that is looked at, so no onset is given. A clear window, in which it stays under 1 just above the plasmon, is looked for only where the plasmon lies under 5 eV.", "At 633 nm, by axis, ε is −0.82 + 2.3i along a, 6.4 + 0.97i along b and 6.2 + 1.9i along c. Depending on the polarisation, it reflects 31% along a, 19% along b and 19% along c, a contrast of 12 points.", "Between 0.5 and 5 eV, a small sphere of it in water absorbs with its most prominent peak at 1.75 eV, where its cross-section for each volume is 22 μm² per μm³ and ε is −2.8 + 3.0i for the polarisation that absorbs most. By 5 eV that cross-section has risen further, to 34. The sphere's plasmon needs ε₁ near −3.5 and a small ε₂.", "From 1.44 eV to 1.72 eV the crystal is hyperbolic: ε₁ is negative for one polarisation and positive for another, and in both larger in size than ε₂. The loss matters least at 1.56 eV, where ε is −6.3 + 4.4i along a, 4.7 + 1.4i along b and 4.8 + 2.5i along c. Its lower end is set by the negative ε₁, and just beyond it ε is −8.7 + 8.8i along a. Its upper end is set by the negative ε₁, and just beyond it ε is −3.0 + 3.1i along a."]}, "run_times": {"this_property": ["r²SCAN single point with independent-particle optics (24 atoms, 144 k-points, 296 bands, k·p interpolation between the k-points): 1.8 min on 16 vCPUs (AMD EPYC)."]}}